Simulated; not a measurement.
{"formula": "Zr2Pd3Cu", "space_group": "P4mm", "property": "orbital make-up of the electronic states", "method": {"name": "r²SCAN, with Löwdin's projections of the states", "program": "our DFT code", "known_error": "In our tests on 61 crystals, our DFT code and VASP agreed within 0.05 eV on a centre and 1 point on a share nine times in ten, but another choice of orbitals often changes a share by 10 to 60% of itself, and typically moves a centre by 0.1 eV, or by 0.3 for an early metal's d and 0.7 for a metal's p."}, "notes": ["Our DFT code projects the states on free atoms' orbitals, made orthogonal by Löwdin's method, and our own script averages over energy, so counts and shares are approximate.", "A shell's centre is the mean energy of the middle 80% of its filled states, over all its element's atoms, and its marks are the means around their 10% and 90% points. Its count includes its share of the bonds, so a formally empty shell has one too.", "Energies are from the Fermi level, and states are counted down to −12 eV, or −17 for Zr 4d. A shell may have gaps between its marks, so its centre is a mean and needn't be a level. Weight in a distant band can pull a mark far out, and the centre too.", "Densities of states are of both spins, and are converged to about 5%, except beside narrow peaks and in dips. Those at the Fermi level are averaged over about 0.1 eV, so beside a steep edge they take in its tail.", "The rest of the states lies in shells that aren't named, such as most elements' outer s, or in no orbital, as between the atoms. Most metals' empty p shells aren't projected on, so their neighbours' counts and shares take in part of that weight."], "values": {"filled_shells": {"Zr 4d": {"electrons_per_atom": 2.9, "centre_eV": -2.59, "lower_mark_eV": -4.9, "upper_mark_eV": -0.4}, "Pd 4d": {"electrons_per_atom": 9.2, "centre_eV": -3.38, "lower_mark_eV": -4.7, "upper_mark_eV": -1.9}, "Cu 3d": {"electrons_per_atom": 9.7, "centre_eV": -3.07, "lower_mark_eV": -4.2, "upper_mark_eV": -2.1}}, "states_at_the_fermi_level_per_eV_per_atom": 0.3, "mean_states_per_eV_per_atom_in_ranges_from_the_fermi_level": {"−1.5 to 0 eV": 0.55, "−0.3 to 0 eV": 0.37, "0 to 0.3 eV": 0.36, "0 to 1.5 eV": 0.46}, "shares_at_the_fermi_level_percent": {"Zr 4d": 50, "Pd 4d": 13, "Cu 3d": 2, "the rest": 35}, "states_at_the_fermi_level_per_eV_per_atom_of_its_element": {"Zr 4d": 0.46, "Pd 4d": 0.081, "Cu 3d": 0.032}}, "structure": {"cell": {"a": 3.435, "c": 8.52}, "sites": [["Zr", "1a", 0, 0, 0], ["Zr", "1b", 0.5, 0.5, 0.4996], ["Pd", "1a", 0, 0, 0.3227], ["Pd", "1a", 0, 0, 0.6605], ["Pd", "1b", 0.5, 0.5, 0.8474], ["Cu", "1b", 0.5, 0.5, 0.17]], "relaxed_in": "r²SCAN", "starting_structure": "a calculated one from the Open Quantum Materials Database"}, "ground_state": {"method": "r²SCAN", "program": "our DFT code", "energy_above_hull_meV_per_atom": 0, "magnetic_order": "none"}, "notes_on_the_results": {"notes": ["Within 1.5 eV of the Fermi level the density of states, per eV and atom and averaged over about 0.1 eV, is highest (0.79) at the lower end of that range. Within 1.5 eV of the Fermi level it is lowest (0.27) at +0.90 eV."]}, "run_times": {"this_property": ["Our DFT code, r²SCAN single point with density of states (6 atoms, 400 k-points, 2,888-point k-mesh for the density of states): 57 s on 4 vCPUs (AMD EPYC)."]}}